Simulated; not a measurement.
{"material": "amorphous Hf₀.₇Al₀.₃O₁.₈₅ on AlGaAs₂", "family": "amorphous insulators on silicon, germanium and other cubic channels", "design": {"channel": "AlGaAs2", "host": "Hf", "guest": "Al", "share": 0.3, "nitrogen": 0}, "what": "one periodic stack of amorphous Hf₀.₇Al₀.₃O₁.₈₅ and AlGaAs₂(001), with two interfaces", "formula": "Al38Ga24Hf33As40O99", "method": "A stack is periodic, with two abrupt interfaces on AlGaAs₂(001), and has no native oxide, interlayer, hydrogen or fixed charge. Both of the channel's faces end in Al and Ga. The insulator has just enough extra anions to take the electrons of the faces' cut bonds. The channel is an unstrained, ordered cell of eight atoms, and not a random alloy. The insulator was melted and quenched between the faces by the learned potential PET-MAD, with every mass set to 25 u, under restraints that keep the channel whole, its back bonds free of anions, the anions apart and the film unpolarised. Then r²SCAN relaxed it for up to about eight steps at one k-point, with the channel's inner planes held, and lined up the two sides by the potentials at their atoms. The insulator's edges are medians over 6 cells of the glass alone, which PET-MAD quenched and r²SCAN relaxed. They are from PBE0 with 1/ε∞ of exact exchange, in one snapshot of PET-MAD's zero-point and 300 K vibrations. The channel's edges are HSE06's at r²SCAN's lattice, with the valence edge raised as spin–orbit coupling raises r²SCAN's. The code is our DFT code, but for the channel's lattice and spin–orbit shift and the glass's ε∞, which are VASP's.", "check_against_measurements": {"summary": "This method failed its check, against internal photoemission from one group on 12 channels and photoemission from seven groups on silicon. Between channels, a change in the insulator's conduction edge over the channel's valence edge was 0.68 eV off (root mean square), where 0.5 was allowed and predicting no change gives 0.70. A change of insulator was 0.69 eV off for electrons, against 0.64, and 0.87 for holes, against 0.92. Without silica, both were about twice as far off as predicting no change. Against internal photoemission, the conduction edges of insulators other than silica lay 0.5 eV too low on silicon, on average, and 0.5 eV too high on germanium. Barriers for holes were 0.7 eV too high on average, and Al₂O₃'s and HfO₂'s on silicon 0.9 to 2.3 eV too high. Nine of the alloy channels weren't compared, SiGe among them. The channel's gap, which the barrier for electrons subtracts, is unchecked, as are the density, the permittivity and the bonds.", "properties": {}}, "caveats": ["The potential feels no long-range field, and it sets where the ions near the interface end up, and so the interface's dipole. Melting eight pairs again in r²SCAN moved their mean barriers by up to 0.7 eV, and the standard errors leave that out.", "A stack has a gap if r²SCAN gives it over 0.3 eV at its one k-point. The others are averaged in, and the mean is unsound if they are the majority.", "By our own rule, a cell is partly crystallised if its cations' strongest Bragg peak is over half a perfect crystal's. Glassy ones have 0.15 to 0.4 of it, and some lie between.", "The hybrid's gaps of these glasses can miss those of real films by about 2 eV either way. Silica's is 9.9 eV against a measured 8.9 (Afanas'ev and Stesmans, 2000)."], "this_stack": {"electron_barrier_ev": 1.286, "hole_barrier_ev": 3.354, "r2scan_gap_at_one_k_point_ev": 2.047}, "mean_of_all_stacks": {"electron_barrier_ev": 1.351, "hole_barrier_ev": 3.29, "percent_with_a_gap": 100.0}, "partly_crystallised": false, "strongest_bragg_peak_of_the_cations": 0.276, "mean_atom_of_the_channel_faces": {"bonds_to_insulator_anions": 2.0, "bonds_to_insulator_cations": 0.125, "bonds_along_the_face": 0.0, "share_with_under_four_bonds": 0.062}, "largest_force_left_ev_angstrom": 0.066, "quench_ps": 13.8, "structure_from_learned_potential": {"lattice_angstrom": [[11.347, 0.0, 0.0], [0.0, 11.347, 0.0], [0.0, 0.0, 30.597]], "sites_fractional": [["Al", 0.024, 0.9987, 0.4759], ["Ga", 0.2307, 0.2273, 0.462], ["Al", 0.9821, 0.4733, 0.4637], ["Ga", 0.2731, 0.771, 0.47], ["Al", 0.4933, 0.9791, 0.4537], ["Ga", 0.7628, 0.2542, 0.4592], ["Al", 0.5335, 0.5401, 0.4718], ["Ga", 0.7517, 0.7479, 0.4542], ["As", 0.1243, 0.3702, 0.4173], ["As", 0.3712, 0.122, 0.4156], ["As", 0.124, 0.8687, 0.4225], ["As", 0.3778, 0.6244, 0.4231], ["As", 0.6194, 0.3805, 0.4226], ["As", 0.881, 0.1076, 0.4216], ["As", 0.6243, 0.8653, 0.409], ["As", 0.8785, 0.6142, 0.4156], ["Al", 0.9975, 0.2429, 0.3725], ["Ga", 0.244, 0.9963, 0.3718], ["Al", 0.0008, 0.7474, 0.3723], ["Ga", 0.2502, 0.4991, 0.3733], ["Al", 0.4982, 0.2515, 0.3727], ["Ga", 0.7517, 0.0005, 0.3706], ["Al", 0.4926, 0.7415, 0.3695], ["Ga", 0.7462, 0.497, 0.371], ["As", 0.1246, 0.125, 0.3245], ["As", 0.3754, 0.375, 0.3245], ["As", 0.1246, 0.625, 0.3245], ["As", 0.3754, 0.875, 0.3245], ["As", 0.6246, 0.125, 0.3245], ["As", 0.8754, 0.375, 0.3245], ["As", 0.6246, 0.625, 0.3245], ["As", 0.8754, 0.875, 0.3245], ["Al", 0.0, 0.0, 0.2782], ["Ga", 0.25, 0.25, 0.2782], ["Al", 0.0, 0.5, 0.2782], ["Ga", 0.25, 0.75, 0.2782], ["Al", 0.5, 0.0, 0.2782], ["Ga", 0.75, 0.25, 0.2782], ["Al", 0.5, 0.5, 0.2782], ["Ga", 0.75, 0.75, 0.2782], ["As", 0.1246, 0.375, 0.2318], ["As", 0.3754, 0.125, 0.2318], ["As", 0.1246, 0.875, 0.2318], ["As", 0.3754, 0.625, 0.2318], ["As", 0.6246, 0.375, 0.2318], ["As", 0.8754, 0.125, 0.2318], ["As", 0.6246, 0.875, 0.2318], ["As", 0.8754, 0.625, 0.2318], ["Al", 0.0, 0.25, 0.1854], ["Ga", 0.25, 0.0, 0.1854], ["Al", 0.0, 0.75, 0.1854], ["Ga", 0.25, 0.5, 0.1854], ["Al", 0.5, 0.25, 0.1854], ["Ga", 0.75, 0.0, 0.1854], ["Al", 0.5, 0.75, 0.1854], ["Ga", 0.75, 0.5, 0.1854], ["As", 0.1246, 0.125, 0.1391], ["As", 0.3754, 0.375, 0.1391], ["As", 0.1246, 0.625, 0.1391], ["As", 0.3754, 0.875, 0.1391], ["As", 0.6246, 0.125, 0.1391], ["As", 0.8754, 0.375, 0.1391], ["As", 0.6246, 0.625, 0.1391], ["As", 0.8754, 0.875, 0.1391], ["Al", 0.0, 0.999, 0.0926], ["Ga", 0.2545, 0.2486, 0.0931], ["Al", 0.0046, 0.4978, 0.0944], ["Ga", 0.2518, 0.7503, 0.0914], ["Al", 0.5022, 0.0022, 0.0908], ["Ga", 0.7473, 0.2501, 0.0912], ["Al", 0.5004, 0.4999, 0.0884], ["Ga", 0.7504, 0.7489, 0.092], ["As", 0.1296, 0.3796, 0.0462], ["As", 0.3916, 0.145, 0.0482], ["As", 0.1204, 0.8733, 0.0455], ["As", 0.3765, 0.6341, 0.0401], ["As", 0.6359, 0.3811, 0.0426], ["As", 0.8753, 0.1189, 0.0446], ["As", 0.6271, 0.8673, 0.0413], ["As", 0.8905, 0.6305, 0.0507], ["Al", 0.9799, 0.2761, 0.0052], ["Ga", 0.2602, 0.0075, 0.014], ["Al", 0.0072, 0.7364, 0.9962], ["Ga", 0.2244, 0.5293, 0.9979], ["Al", 0.5598, 0.2536, 0.9831], ["Ga", 0.7809, 0.9629, 0.9965], ["Al", 0.4718, 0.7848, 0.9904], ["Ga", 0.7838, 0.5042, 0.0009], ["O", 0.3142, 0.7479, 0.7334], ["Al", 0.6994, 0.4577, 0.8422], ["Hf", 0.9923, 0.64, 0.8206], ["O", 0.3578, 0.174, 0.7063], ["Al", 0.145, 0.8525, 0.5574], ["Hf", 0.6252, 0.1164, 0.9029], ["Hf", 0.6175, 0.4853, 0.7204], ["O", 0.3943, 0.8897, 0.4866], ["O", 0.7714, 0.3521, 0.8109], ["O", 0.1892, 0.8183, 0.6165], ["O", 0.0396, 0.9871, 0.9004], ["O", 0.3769, 0.9072, 0.9844], ["Hf", 0.7882, 0.9526, 0.6822], ["O", 0.2846, 0.1811, 0.7941], ["O", 0.1224, 0.1134, 0.4841], ["O", 0.3517, 0.5409, 0.6032], ["Al", 0.4825, 0.4736, 0.58], ["O", 0.9873, 0.5237, 0.7665], ["Hf", 0.8879, 0.8885, 0.9075], ["O", 0.848, 0.412, 0.5734], ["O", 0.4634, 0.9791, 0.8967], ["Hf", 0.5906, 0.833, 0.8865], ["Hf", 0.3037, 0.5681, 0.7344], ["Hf", 0.6473, 0.0657, 0.5345], ["O", 0.0823, 0.0808, 0.6288], ["O", 0.509, 0.1356, 0.7897], ["Al", 0.8769, 0.3042, 0.5355], ["Al", 0.8218, 0.6083, 0.9012], ["Hf", 0.6483, 0.0202, 0.7825], ["Hf", 0.2074, 0.1819, 0.6653], ["O", 0.5849, 0.612, 0.6726], ["O", 0.8903, 0.3578, 0.4816], ["O", 0.8993, 0.7327, 0.771], ["O", 0.5506, 0.4533, 0.8694], ["O", 0.323, 0.5041, 0.8637], ["O", 0.1944, 0.3546, 0.6604], ["Hf", 0.417, 0.7874, 0.7819], ["O", 0.3956, 0.3717, 0.8057], ["O", 0.5848, 0.8932, 0.5365], ["O", 0.2283, 0.0534, 0.8662], ["O", 0.9422, 0.9517, 0.7153], ["O", 0.6908, 0.2428, 0.9475], ["Hf", 0.2164, 0.3808, 0.8265], ["Hf", 0.1506, 0.889, 0.8498], ["O", 0.9155, 0.8432, 0.9697], ["O", 0.2316, 0.9864, 0.6842], ["O", 0.8296, 0.8297, 0.4972], ["O", 0.5609, 0.7517, 0.8305], ["O", 0.7989, 0.4433, 0.8921], ["Hf", 0.9278, 0.6252, 0.7134], ["O", 0.4785, 0.0805, 0.5567], ["O", 0.829, 0.0655, 0.7979], ["O", 0.4227, 0.7792, 0.5724], ["Hf", 0.8692, 0.8494, 0.5579], ["Hf", 0.4092, 0.9951, 0.6896], ["Al", 0.4607, 0.5091, 0.8245], ["O", 0.458, 0.3496, 0.9606], ["O", 0.2642, 0.2488, 0.5206], ["O", 0.2044, 0.7314, 0.5259], ["O", 0.599, 0.5831, 0.5934], ["O", 0.9169, 0.9251, 0.631], ["O", 0.7658, 0.1897, 0.8726], ["O", 0.9815, 0.2397, 0.8754], ["Hf", 0.4029, 0.3717, 0.9026], ["Al", 0.1412, 0.1439, 0.7767], ["Hf", 0.5821, 0.7114, 0.5465], ["O", 0.9069, 0.2641, 0.6485], ["Hf", 0.8823, 0.229, 0.8183], ["O", 0.1033, 0.5086, 0.8471], ["O", 0.0133, 0.7504, 0.5673], ["O", 0.8868, 0.2707, 0.7415], ["O", 0.8807, 0.377, 0.981], ["Al", 0.5593, 0.7561, 0.6934], ["O", 0.7581, 0.5904, 0.7355], ["O", 0.379, 0.6146, 0.7939], ["O", 0.039, 0.7469, 0.6916], ["O", 0.7359, 0.8686, 0.7706], ["O", 0.5249, 0.1085, 0.9622], ["O", 0.2633, 0.4898, 0.9412], ["O", 0.4752, 0.2056, 0.8794], ["Hf", 0.0789, 0.8969, 0.665], ["O", 0.108, 0.6393, 0.9698], ["O", 0.2016, 0.4359, 0.7584], ["O", 0.042, 0.5466, 0.5055], ["O", 0.8051, 0.0191, 0.5651], ["O", 0.0315, 0.954, 0.5337], ["O", 0.0102, 0.2075, 0.9557], ["O", 0.4923, 0.325, 0.5932], ["Hf", 0.4385, 0.2702, 0.7535], ["O", 0.9762, 0.649, 0.8912], ["Al", 0.3997, 0.0241, 0.9469], ["O", 0.6359, 0.991, 0.8489], ["O", 0.9884, 0.2065, 0.5583], ["O", 0.7085, 0.0744, 0.7231], ["Hf", 0.1706, 0.1327, 0.5509], ["O", 0.4826, 0.08, 0.6428], ["O", 0.7477, 0.219, 0.5211], ["O", 0.2582, 0.9689, 0.5531], ["O", 0.6068, 0.3005, 0.7292], ["O", 0.253, 0.0833, 0.9542], ["O", 0.4398, 0.8191, 0.6635], ["O", 0.6036, 0.0724, 0.4745], ["Al", 0.6978, 0.6613, 0.6321], ["O", 0.5034, 0.934, 0.7426], ["Hf", 0.8495, 0.2944, 0.9202], ["O", 0.1058, 0.531, 0.5962], ["O", 0.1139, 0.195, 0.7227], ["Hf", 0.7643, 0.2378, 0.6968], ["O", 0.2075, 0.7673, 0.892], ["O", 0.0786, 0.0096, 0.7936], ["O", 0.7569, 0.7699, 0.893], ["O", 0.3366, 0.9126, 0.8182], ["Hf", 0.7066, 0.6908, 0.7872], ["O", 0.7512, 0.9882, 0.9336], ["O", 0.5591, 0.7113, 0.7472], ["O", 0.7665, 0.1007, 0.6478], ["Al", 0.0902, 0.6202, 0.5494], ["O", 0.9501, 0.8527, 0.8442], ["O", 0.7346, 0.4052, 0.6731], ["O", 0.5233, 0.7596, 0.938], ["O", 0.7896, 0.6009, 0.8376], ["O", 0.7338, 0.7496, 0.5828], ["O", 0.437, 0.4547, 0.7236], ["O", 0.0655, 0.275, 0.7986], ["Hf", 0.1235, 0.1479, 0.9094], ["Hf", 0.3861, 0.0813, 0.8398], ["Hf", 0.9155, 0.1127, 0.6092], ["Hf", 0.8819, 0.4404, 0.6338], ["Hf", 0.1652, 0.6028, 0.9031], ["O", 0.6351, 0.6586, 0.4857], ["O", 0.2828, 0.1777, 0.6043], ["Hf", 0.9234, 0.9171, 0.7822], ["O", 0.997, 0.475, 0.6854], ["O", 0.8369, 0.6107, 0.6502], ["O", 0.1235, 0.7474, 0.8087], ["O", 0.6896, 0.8105, 0.6688], ["O", 0.7796, 0.6035, 0.9555], ["O", 0.2393, 0.2853, 0.883], ["O", 0.6048, 0.5185, 0.7931], ["Al", 0.2176, 0.4858, 0.631], ["Hf", 0.3325, 0.7166, 0.6261], ["Al", 0.4396, 0.1821, 0.5997], ["O", 0.2532, 0.5981, 0.6713], ["Hf", 0.0435, 0.3656, 0.7345], ["Al", 0.4161, 0.928, 0.5446], ["O", 0.4857, 0.5345, 0.5258]]}, "structure_after_r2scan": {"lattice_angstrom": [[11.347, 0.0, 0.0], [0.0, 11.347, 0.0], [0.0, 0.0, 30.597]], "sites_fractional": [["Al", 0.0243, 0.0036, 0.4749], ["Ga", 0.2321, 0.2307, 0.4626], ["Al", 0.9854, 0.4728, 0.4654], ["Ga", 0.2765, 0.7793, 0.4668], ["Al", 0.4949, 0.9826, 0.453], ["Ga", 0.7619, 0.2551, 0.4604], ["Al", 0.5327, 0.5374, 0.4714], ["Ga", 0.7487, 0.748, 0.454], ["As", 0.1256, 0.372, 0.4176], ["As", 0.3713, 0.1253, 0.4158], ["As", 0.1244, 0.8729, 0.4214], ["As", 0.3779, 0.625, 0.4232], ["As", 0.621, 0.3806, 0.4226], ["As", 0.8799, 0.1103, 0.4219], ["As", 0.6246, 0.8665, 0.4087], ["As", 0.8805, 0.6153, 0.4173], ["Al", 0.9987, 0.2445, 0.3726], ["Ga", 0.2456, 0.9989, 0.3713], ["Al", 0.001, 0.748, 0.3723], ["Ga", 0.2508, 0.5001, 0.3728], ["Al", 0.4996, 0.2523, 0.3724], ["Ga", 0.7525, 0.0013, 0.3704], ["Al", 0.4931, 0.7414, 0.3694], ["Ga", 0.7484, 0.4984, 0.3713], ["As", 0.1246, 0.125, 0.3245], ["As", 0.3754, 0.375, 0.3245], ["As", 0.1246, 0.625, 0.3245], ["As", 0.3754, 0.875, 0.3245], ["As", 0.6246, 0.125, 0.3245], ["As", 0.8754, 0.375, 0.3245], ["As", 0.6246, 0.625, 0.3245], ["As", 0.8754, 0.875, 0.3245], ["Al", 0.0, 0.0, 0.2782], ["Ga", 0.25, 0.25, 0.2782], ["Al", 0.0, 0.5, 0.2782], ["Ga", 0.25, 0.75, 0.2782], ["Al", 0.5, 0.0, 0.2782], ["Ga", 0.75, 0.25, 0.2782], ["Al", 0.5, 0.5, 0.2782], ["Ga", 0.75, 0.75, 0.2782], ["As", 0.1246, 0.375, 0.2318], ["As", 0.3754, 0.125, 0.2318], ["As", 0.1246, 0.875, 0.2318], ["As", 0.3754, 0.625, 0.2318], ["As", 0.6246, 0.375, 0.2318], ["As", 0.8754, 0.125, 0.2318], ["As", 0.6246, 0.875, 0.2318], ["As", 0.8754, 0.625, 0.2318], ["Al", 0.0, 0.25, 0.1854], ["Ga", 0.25, 0.0, 0.1854], ["Al", 0.0, 0.75, 0.1854], ["Ga", 0.25, 0.5, 0.1854], ["Al", 0.5, 0.25, 0.1854], ["Ga", 0.75, 0.0, 0.1854], ["Al", 0.5, 0.75, 0.1854], ["Ga", 0.75, 0.5, 0.1854], ["As", 0.1246, 0.125, 0.1391], ["As", 0.3754, 0.375, 0.1391], ["As", 0.1246, 0.625, 0.1391], ["As", 0.3754, 0.875, 0.1391], ["As", 0.6246, 0.125, 0.1391], ["As", 0.8754, 0.375, 0.1391], ["As", 0.6246, 0.625, 0.1391], ["As", 0.8754, 0.875, 0.1391], ["Al", 0.9964, 0.9998, 0.0922], ["Ga", 0.2524, 0.2505, 0.0934], ["Al", 0.002, 0.5002, 0.0936], ["Ga", 0.25, 0.7511, 0.0914], ["Al", 0.4973, 0.0045, 0.0916], ["Ga", 0.7433, 0.2552, 0.0925], ["Al", 0.498, 0.501, 0.0887], ["Ga", 0.7507, 0.7504, 0.0919], ["As", 0.1264, 0.378, 0.0458], ["As", 0.3884, 0.1467, 0.0475], ["As", 0.1167, 0.8728, 0.0452], ["As", 0.3726, 0.6324, 0.0397], ["As", 0.6307, 0.381, 0.0427], ["As", 0.8666, 0.1246, 0.0453], ["As", 0.6159, 0.868, 0.0424], ["As", 0.8872, 0.6319, 0.0488], ["Al", 0.9725, 0.2791, 0.0052], ["Ga", 0.2543, 0.0088, 0.0139], ["Al", 0.0127, 0.7322, 0.9949], ["Ga", 0.2232, 0.5234, 0.9971], ["Al", 0.5498, 0.2512, 0.9842], ["Ga", 0.7385, 0.9974, 0.9992], ["Al", 0.4641, 0.7848, 0.9904], ["Ga", 0.7747, 0.5057, 0.0006], ["O", 0.2965, 0.7472, 0.7355], ["Al", 0.6893, 0.4571, 0.8425], ["Hf", 0.9795, 0.637, 0.8208], ["O", 0.3497, 0.1703, 0.7053], ["Al", 0.1419, 0.8591, 0.5555], ["Hf", 0.6142, 0.118, 0.9023], ["Hf", 0.6045, 0.4804, 0.7199], ["O", 0.3956, 0.8932, 0.485], ["O", 0.7637, 0.3531, 0.811], ["O", 0.1801, 0.8267, 0.6148], ["O", 0.0283, 0.9909, 0.8991], ["O", 0.369, 0.9071, 0.9845], ["Hf", 0.7777, 0.9462, 0.6804], ["O", 0.2717, 0.1816, 0.7931], ["O", 0.124, 0.1165, 0.4837], ["O", 0.379, 0.5261, 0.608], ["Al", 0.4983, 0.4613, 0.5799], ["O", 0.9746, 0.5213, 0.766], ["Hf", 0.8761, 0.8929, 0.9092], ["O", 0.856, 0.413, 0.5746], ["O", 0.453, 0.9789, 0.8962], ["Hf", 0.5811, 0.831, 0.8859], ["Hf", 0.2933, 0.5666, 0.7349], ["Hf", 0.6457, 0.0637, 0.5345], ["O", 0.0748, 0.0795, 0.6298], ["O", 0.4978, 0.1331, 0.7909], ["Al", 0.8786, 0.305, 0.536], ["Al", 0.8102, 0.6085, 0.9017], ["Hf", 0.6376, 0.0173, 0.7831], ["Hf", 0.2012, 0.1803, 0.6649], ["O", 0.5781, 0.6043, 0.6707], ["O", 0.8906, 0.3583, 0.4821], ["O", 0.8851, 0.7291, 0.7704], ["O", 0.5406, 0.4522, 0.8691], ["O", 0.3132, 0.5029, 0.8626], ["O", 0.1888, 0.3515, 0.6533], ["Hf", 0.4049, 0.7867, 0.7816], ["O", 0.3858, 0.3692, 0.8053], ["O", 0.5847, 0.8889, 0.5353], ["O", 0.2138, 0.055, 0.8646], ["O", 0.9281, 0.9448, 0.715], ["O", 0.6824, 0.2403, 0.9486], ["Hf", 0.2079, 0.3779, 0.8251], ["Hf", 0.1353, 0.8897, 0.8498], ["O", 0.931, 0.8246, 0.9617], ["O", 0.219, 0.9844, 0.6857], ["O", 0.8249, 0.8292, 0.4974], ["O", 0.5492, 0.7492, 0.8301], ["O", 0.7875, 0.4425, 0.8923], ["Hf", 0.9169, 0.6227, 0.713], ["O", 0.4773, 0.0734, 0.5571], ["O", 0.8165, 0.0643, 0.7974], ["O", 0.4198, 0.7721, 0.5705], ["Hf", 0.8663, 0.8477, 0.5576], ["Hf", 0.3968, 0.9831, 0.689], ["Al", 0.4508, 0.5062, 0.8242], ["O", 0.4511, 0.3474, 0.9605], ["O", 0.263, 0.2515, 0.5217], ["O", 0.2038, 0.7431, 0.5215], ["O", 0.614, 0.5724, 0.5909], ["O", 0.9105, 0.9208, 0.6301], ["O", 0.7552, 0.1906, 0.8726], ["O", 0.9709, 0.2404, 0.8757], ["Hf", 0.3916, 0.3722, 0.9033], ["Al", 0.1283, 0.1431, 0.7756], ["Hf", 0.5823, 0.7061, 0.5461], ["O", 0.8936, 0.2585, 0.6493], ["Hf", 0.8704, 0.227, 0.8191], ["O", 0.0976, 0.5093, 0.8441], ["O", 0.0128, 0.7508, 0.5633], ["O", 0.8717, 0.266, 0.7411], ["O", 0.8749, 0.3806, 0.9803], ["Al", 0.5429, 0.7459, 0.6904], ["O", 0.7463, 0.5855, 0.7345], ["O", 0.3709, 0.6116, 0.7935], ["O", 0.0309, 0.7417, 0.6909], ["O", 0.7223, 0.8652, 0.7726], ["O", 0.5191, 0.1044, 0.9627], ["O", 0.2587, 0.4834, 0.9399], ["O", 0.463, 0.2045, 0.88], ["Hf", 0.0711, 0.8931, 0.6647], ["O", 0.1093, 0.631, 0.9694], ["O", 0.1892, 0.4333, 0.757], ["O", 0.05, 0.5332, 0.5095], ["O", 0.8034, 0.0179, 0.564], ["O", 0.0298, 0.96, 0.5331], ["O", 0.001, 0.2077, 0.956], ["O", 0.5036, 0.3106, 0.5926], ["Hf", 0.4271, 0.2655, 0.7532], ["O", 0.9665, 0.6348, 0.8902], ["Al", 0.3917, 0.0228, 0.9468], ["O", 0.6296, 0.9895, 0.8501], ["O", 0.9875, 0.2059, 0.5591], ["O", 0.697, 0.0652, 0.7225], ["Hf", 0.1696, 0.1333, 0.5507], ["O", 0.4777, 0.0689, 0.6441], ["O", 0.7478, 0.2201, 0.5223], ["O", 0.2585, 0.97, 0.5514], ["O", 0.596, 0.2936, 0.7305], ["O", 0.2458, 0.0837, 0.9535], ["O", 0.4203, 0.8086, 0.6625], ["O", 0.6044, 0.075, 0.4745], ["Al", 0.693, 0.6597, 0.6316], ["O", 0.4876, 0.9329, 0.7436], ["Hf", 0.8402, 0.2953, 0.9209], ["O", 0.171, 0.5823, 0.5933], ["O", 0.1049, 0.1991, 0.7217], ["Hf", 0.7493, 0.228, 0.6973], ["O", 0.1927, 0.7635, 0.8902], ["O", 0.0657, 0.0086, 0.7925], ["O", 0.7474, 0.7713, 0.8933], ["O", 0.3257, 0.9117, 0.8187], ["Hf", 0.6934, 0.6872, 0.7859], ["O", 0.7384, 0.9916, 0.9366], ["O", 0.5458, 0.7091, 0.7452], ["O", 0.7578, 0.0945, 0.6469], ["Al", 0.1037, 0.6313, 0.5452], ["O", 0.9368, 0.8532, 0.845], ["O", 0.7136, 0.3951, 0.6723], ["O", 0.5132, 0.7603, 0.9377], ["O", 0.776, 0.6013, 0.8376], ["O", 0.7307, 0.7512, 0.5833], ["O", 0.4262, 0.4499, 0.7237], ["O", 0.0523, 0.2727, 0.7985], ["Hf", 0.1131, 0.1488, 0.9093], ["Hf", 0.3724, 0.0799, 0.8399], ["Hf", 0.9101, 0.1107, 0.609], ["Hf", 0.8592, 0.432, 0.6365], ["Hf", 0.1566, 0.5981, 0.9018], ["O", 0.6326, 0.657, 0.4848], ["O", 0.2829, 0.1696, 0.6049], ["Hf", 0.9111, 0.9134, 0.7826], ["O", 0.9828, 0.4683, 0.6844], ["O", 0.8291, 0.6073, 0.651], ["O", 0.1037, 0.7516, 0.8071], ["O", 0.6754, 0.8055, 0.6678], ["O", 0.7587, 0.6017, 0.9547], ["O", 0.2289, 0.2847, 0.8822], ["O", 0.5938, 0.5155, 0.7925], ["Al", 0.2392, 0.4805, 0.6296], ["Hf", 0.3142, 0.705, 0.6198], ["Al", 0.4399, 0.172, 0.6008], ["O", 0.2589, 0.5926, 0.6712], ["Hf", 0.0263, 0.3638, 0.7355], ["Al", 0.4159, 0.9237, 0.5436], ["O", 0.4906, 0.5258, 0.5259]]}, "definitions": "The barrier for holes is the channel's valence edge less the insulator's, and that for electrons is the insulator's conduction edge less the channel's. By our own rule, the glass's valence edge passes over one filled level for every 20 anions, which in oxides usually puts it 0.2 to 0.7 eV under the highest, and with nitrogen can put it further. Its conduction edge passes over up to as many empty levels that are spread over fewer than ten atoms.", "run_times": ["r²SCAN and HSE06 on the channel's crystal in our DFT code (8 atoms): 41 s on 16 vCPUs (AMD EPYC).", "melt, quench and vibrations of the glass with PET-MAD, 6 runs (114 atoms): 2,317 to 2,909 s each on 4 vCPUs (AMD EPYC).", "r²SCAN relaxation of the glass in our DFT code, 6 runs (114 atoms): 196 to 564 s each on 16 vCPUs (AMD EPYC, Intel Xeon).", "levels of the glass in our DFT code, once with HSE06 and twice with dielectric-dependent PBE0, 6 runs (114 atoms): 466 to 752 s each on 16 vCPUs (AMD EPYC).", "melt and quench of the insulator on the channel with PET-MAD, 10 runs (234 atoms): 655 to 1,083 s each on 16 vCPUs (AMD EPYC, Intel Xeon).", "r²SCAN relaxation of the stack in our DFT code, 10 runs (234 atoms): 246 to 493 s each on 16 vCPUs (AMD EPYC, Intel Xeon)."]}